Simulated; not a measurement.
{"formula": "Mo2Pd4Pt3", "space_group": "P-1", "property": "Bader charges", "method": {"name": "r²SCAN, with Bader's analysis of the density", "program": "our DFT code", "known_error": "In our tests on over 100 crystals, our DFT code's and VASP's mean charges of an element differed by 0.01 e in the median, and by about 0.3 e at most, in perchlorates, where our DFT code's match a calculation with all the electrons."}, "notes": ["Sites are numbered by element in the order of the structure's list, and are given only where an element's atoms differ by 0.05 e or more.", "A Bader charge is not an oxidation state: in a salt it's usually smaller, and in an alloy it also counts how the atoms share the space.", "Our own script averages the atoms' charges, and gives any maximum of the density on a bond between two like atoms of a non-metal or metalloid to those atoms.", "Electrons between the atoms, as in an electride, count as an atom's unless the density has a maximum there.", "The values leave out spin–orbit coupling."], "structure": {"cell": {"a": 4.803, "b": 4.831, "c": 6.131, "alpha": 82.74, "beta": 75.09, "gamma": 80.61}, "sites": [["Mo", "2i", 0.4459, 0.8994, 0.2157], ["Pd", "2i", 0.2289, 0.4436, 0.1148], ["Pd", "2i", 0.3364, 0.6628, 0.6674], ["Pt", "1a", 0, 0, 0], ["Pt", "2i", 0.117, 0.2126, 0.5607]], "relaxed_in": "r²SCAN", "starting_structure": "a calculated one from the Alexandria database"}, "values": {"mean_charges_e": {"Mo": 1.05, "Pd": -0.15, "Pt": -0.5}, "charges_of_unlike_sites_e": {"Pt1": -0.55, "Pt2": -0.47}, "mean_basin_volumes_Å3": {"Mo": 13.0, "Pd": 14.6, "Pt": 16.9}}, "ground_state": {"method": "r²SCAN", "program": "our DFT code", "energy_above_hull_meV_per_atom": 62, "magnetic_order": "none"}, "run_times": {"this_property": ["Our DFT code, r²SCAN single point with Bader charges (9 atoms, 640 k-points): 21 s on 16 vCPUs (AMD EPYC)."]}}